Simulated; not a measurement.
{"formula": "U2OsC2", "space_group": "I4/mmm", "property": "magnetic ground state among collinear orders", "method": {"name": "r²SCAN", "program": "dft", "known_error": "On compounds of Ce, Yb and the actinides in our tests, it told rightly whether a magnet has a net moment or is an antiferromagnet in 29 of 41, and gave moments to 30 of 43 that have no magnetic order."}, "notes": ["The moments are spins alone, and a site's is that within a sphere whose radius is about 0.4 of its atom's shortest bond.", "The values with spin–orbit coupling rest on a further run, with no atom moved and the spins started along c. All the others leave it out.", "A partly filled 5f shell has several states in r²SCAN, and a calculation can end in one that is up to 0.1 eV per atom above the lowest, with another gap and another ranking of the magnetic orders. In our tests, r²SCAN's volumes for metals with moments on uranium ran from 4% too small to 7% too large. In our tests against measurement, r²SCAN bound uranium's carbides too weakly, by 0.05 to 0.3 eV per atom, and most where they have least carbon.", "The moments on uranium are the spins alone, without the orbital moment, which opposes the spin and is usually as large or larger. The real moments on uranium, and their order, may be quite different, and in many such metals they vanish.", "DFT can miss strong correlation in the 5f bands of uranium, so the real states at the Fermi level may be quite different.", "r²SCAN can give a metal moments that are too large, or that the real one lacks, and can choose the wrong order."], "caution": "Some of these results are doubtful; see the notes after them.", "values": {"magnetic_order": "antiferromagnetic", "kind_of_order_is_decided_in_this_method": true, "net_moment_μB_per_formula_unit": 0.0, "site_moments_μB": {"U": [0.9, -0.9], "C": [0.1, -0.1]}, "with_spin_orbit": {"sizes_of_spin_moments_μB": {"U": 0.78}}, "without_it_on_the_same_k_points": {"sizes_of_spin_moments_μB": {"U": 0.91}}, "list_of_orders": [{"order": "the ground state's order (spins opposed in none of the U–U pairs at 3.44 Å, none at 3.59 Å and all at 3.70 Å)", "energy_meV_per_magnetic_atom": -19.9}, {"order": "parallel spins", "energy_meV_per_magnetic_atom": 0}, {"order": "spins opposed in none of the U–U pairs at 3.44 Å, all at 3.59 Å and all at 3.70 Å", "energy_meV_per_magnetic_atom": 13.1}, {"order": "spins opposed in half of the U–U pairs at 3.44 Å, half at 3.59 Å and none at 3.70 Å", "energy_meV_per_magnetic_atom": 14.1}, {"order": "spins opposed in all of the U–U pairs at 3.44 Å, half at 3.59 Å and all at 3.70 Å", "energy_meV_per_magnetic_atom": 22}]}, "structure": {"cell": {"a": 3.444, "c": 12.67}, "sites": [["U", "4e", 0, 0, 0.3544], ["Os", "2a", 0, 0, 0], ["C", "4e", 0, 0, 0.1701]], "relaxed_in": "r²SCAN", "starting_structure": "a calculated one from the Materials Project"}, "measured": ["Measurements find no magnetic order, down to 2 K, by magnetic susceptibility (Ebel et al., Solid State Communications, 1996)."], "ground_state": {"method": "r²SCAN", "program": "dft", "energy_above_hull_meV_per_atom": 0}, "notes_on_the_results": {"notes": ["By their coarse meshes of k-points, the list's energies can be several meV off.", "Spins are parallel out to 3.60 Å, and opposed in all of the U–U pairs at 3.69 Å and in none at 4.87 Å. The spins form (001) layers 2.6 to 3.7 Å apart, two up and two down.", "This is the lowest state found from ten collinear starts. The list's distances and energies, per U, are from rougher runs with fewer k-points, on the structure relaxed from parallel spins. With the two compared states relaxed and with the full k-points, this state lies 18.4 meV per U below parallel spins. The list leaves out further states, from +20 up.", "Spin–orbit coupling takes the ground state's density of states at the Fermi level from 0.40 to 0.58 per eV per atom. So large a change may come from a sharp peak, and is then unreliable."]}}